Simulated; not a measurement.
{"formula": "LaPdGa2Ge", "space_group": "Imm2", "property": "electric field gradients and quadrupole couplings", "method": {"name": "r²SCAN", "program": "our DFT code", "known_error": "In our tests on 74 crystals, 83 quadrupole couplings of various elements lay typically 10% from the measured ones, and within 25% four times in five, though small ones can be far off."}, "notes": ["The gradients are for atoms at rest. Vzz is the tensor's principal value of largest size. A coupling is the size of eQVzz/h, for the isotope's tabulated quadrupole moment Q (Stone, IAEA, INDC(NDS)-0833, 2021). A site's number counts its element's sites in the structure's order.", "The gradient at Pd is what is left of large parts that cancel. In our repeats of gradients over 0.3 × 10²¹ V/m² that passed our other checks, our DFT code's and VASP's sizes differed by over a quarter at 3 of 36 sites of Pd and 12 of 55 of Pt."], "caution": "Some of these results are doubtful; see the notes after them.", "values": {"sites": {"La": {"Vzz_1e21_V_per_m2": 1.85, "asymmetry": 0.68, "isotope": "139La", "quadrupole_coupling_size_MHz": 9.24, "highest_NQR_line_MHz": 1.88}, "Pd": {"Vzz_1e21_V_per_m2": -5.07, "asymmetry": 0.37, "isotope": "105Pd", "quadrupole_coupling_size_MHz": 80.9, "highest_NQR_line_MHz": 23.6}, "Ga1": {"Vzz_1e21_V_per_m2": -4.22, "asymmetry": 0.34, "Vzz_axis": "along a", "isotope": "69Ga", "quadrupole_coupling_size_MHz": 17.4, "highest_NQR_line_MHz": 8.88}, "Ga2": {"Vzz_1e21_V_per_m2": -4.07, "asymmetry": 0.6, "Vzz_axis": "along c", "isotope": "69Ga", "quadrupole_coupling_size_MHz": 16.8, "highest_NQR_line_MHz": 8.91}, "Ge": {"Vzz_1e21_V_per_m2": -6.13, "asymmetry": 0.46, "isotope": "73Ge", "quadrupole_coupling_size_MHz": 29.0, "highest_NQR_line_MHz": 4.76}}}, "structure": {"cell": {"a": 4.235, "b": 4.306, "c": 10.732}, "sites": [["La", "2a", 0, 0, 0], ["Pd", "2b", 0, 0.5, 0.2532], ["Ga", "2a", 0, 0, 0.6202], ["Ga", "2b", 0, 0.5, 0.7462], ["Ge", "2a", 0, 0, 0.3852]], "relaxed_in": "r²SCAN", "starting_structure": "a calculated one from the Alexandria database"}, "ground_state": {"method": "r²SCAN", "program": "our DFT code", "energy_above_hull_meV_per_atom": 13, "magnetic_order": "none"}, "notes_on_the_results": {"notes": ["By Löwdin's projections, Ga1's p orbital along the axis of Vzz holds 0.87 electrons, and the two across it 0.73 each on average; Ga2's p orbital along the axis of Vzz holds 0.76 electrons, and the two across it 0.70 each on average. These counts move charge from anions to cations, so they compare only between sites with like neighbours, and to about 0.03 electron. In our tests an imbalance of under 0.2 electron followed the gradient poorly.", "At La, Pd and Ge, a coarser mesh of k-points may change the gradient by up to a quarter, or by 0.04 × 10²¹ V/m² where it is small."]}, "run_times": {"this_property": ["Our DFT code, r²SCAN single point with electric field gradients (5 atoms, 4,000 k-points): 27 s on 16 vCPUs (AMD EPYC).", "Our DFT code, r²SCAN single point with electric field gradients (5 atoms, 1,944 k-points): 50 s on 4 vCPUs (AMD EPYC).", "Our DFT code, r²SCAN single point (5 atoms, 864 k-points): 32 s on 4 vCPUs (AMD EPYC).", "Together these used 13 vCPU-minutes."]}}